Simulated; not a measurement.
{"formula": "SnSiSe3", "space_group": "P-31m", "property": "band gap", "method": {"name": "HSE06, without phonons or spin–orbit coupling, but for the values that name the coupling", "program": "dft", "known_error": "In our tests HSE06 closed several narrow gaps, of up to 0.3 eV, and an optical one of 0.75 eV. A zero can also be false where the real crystal has a lower symmetry."}, "notes": ["The calculation keeps the crystal's symmetry, so it could miss a gap that needs orbitals or charges to order, or atoms to pair."], "structure": {"cell": {"a": 6.608, "c": 6.759}, "sites": [["Sn", "2c", "1/3", "2/3", 0], ["Si", "2e", 0, 0, 0.1704], ["Se", "6k", 0.3285, 0, 0.2726]], "relaxed_in": "r²SCAN+rVV10", "starting_structure": "a calculated one from the Alexandria database"}, "values": {"band_gap_eV": 0.0, "band_gap_with_spin_orbit_eV": 0.0}, "ground_state": {"method": "r²SCAN+rVV10", "program": "dft", "energy_above_hull_meV_per_atom": 49, "band_gap_eV": 0.0, "band_gap_with_spin_orbit_eV": 0.0, "magnetic_order": "none"}, "notes_on_the_results": {"notes": ["When HSE06 is made self-consistent with spin–orbit coupling, there is still no gap."]}, "run_times": {"this_property": ["HSE06 single point with band energies (10 atoms, 4×4×4 k-mesh, bands at 5 k-points): 32 s on 16 vCPUs (AMD EPYC).", "r²SCAN+SOC single point with band energies (10 atoms, 5×5×5 k-mesh, with a search for the band edges over many further k-points): 14 s on 16 vCPUs (AMD EPYC).", "HSE06+SOC single point with band energies (10 atoms, 4×4×4 k-mesh, bands at 2 k-points): 3.7 min on 32 vCPUs (AMD EPYC).", "r²SCAN single point, 2 runs (10 atoms): 9 s (4×4×4 k-mesh) and 21 s (8×8×8 k-mesh) on 4 vCPUs (AMD EPYC).", "r²SCAN single point with band energies (10 atoms, 6×6×6 k-mesh, bands at 116 k-points): 9 s on 16 vCPUs (AMD EPYC).", "Together these used 2.2 vCPU-hours."]}}